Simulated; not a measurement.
{"material": "amorphous SiO₂/largely crystalline HfO₂ with an oxide layer of 75% B and 25% Nb", "family": "dipole layers between amorphous silica and largely crystalline hafnia", "design": {"dopant": "Nb", "codopant": "B", "share": 75}, "added_cations_1e14_per_cm2": {"B": 5.44, "Nb": 1.81}, "method": "Learned potentials made this structure. NEP89 quenched the two films, and PET-MAD relaxed them, and then, with every mass set to 25 u, melted the middle of the stack at 5000 K, held it at 3200 K for 4.5 ps, cooled it to 1400 K in 9 ps and then to 100 K, and relaxed it. r²SCAN at 500 eV (PAW, Γ point, dipole correction) then relaxed it for up to 12 steps, towards 0.12 eV/Å. Atoms tagged 0 stayed where the potentials put them, and those tagged 2 moved as one body. The undoped stacks' and crystalline oxides' values were calculated beforehand in the DFT code, with the same PAW files. A threshold shift is the vacuum step of a blank, which is the same stack with a layer of HfO₂, less this stack's.", "check_against_measurements": "This method missed its check: for six elements, differences between mean shifts were 0.32 V off, where 0.25 was allowed and predicting no change gives 0.44. That supports a large change's direction, and not its size. The other quantities are unchecked. No measured shift was compared for B. No measured shift was compared for Nb.", "limits": "There is no silicon channel, gate metal or fixed charge, and the layer was put at the interface by hand. The potentials have no explicit long-range electrostatics. PET-MAD's energies favour large dipoles more than r²SCAN's do, so it probably exaggerates differences between layers. The slab's free faces can set its gap. The melt's height is fixed by an assumed volume for each oxide, which the added thickness mostly repeats.", "note": "This is one small glass. Its step scatters from glass to glass by 0.6 to 1.2 V, depending on the layer, so only the mean of many is a prediction. A state's shares are as the DFT code divides it among the atoms, and another division would give other shares.", "zero_of_the_shifts": "The blank only adds HfO₂ to HfO₂, which should shift nothing, yet its vacuum step lies 0.26 ± 0.05 V from that of the stack with no layer, for an unknown cause. So the zero of these shifts is unsure by about that much, and those from the blank were mostly more negative than the measured ones. This layer's mean shift is negative from the blank and positive from the stack with no layer, so the calculation doesn't show which way it moves a threshold.", "threshold_shift_of_all_cells_V": {"mean": -0.099, "standard_error": 0.079, "cells": 126, "mean_from_the_stack_with_no_layer": 0.168}, "r2SCAN": {"vacuum_step_hafnia_less_silica_eV": -1.122, "slab_gap_eV": 3.775, "highest_filled_state_shares": {"O": 0.95, "Si": 0.0, "Hf": 0.05, "Nb": 0.0, "B": 0.0}, "lowest_empty_state_shares": {"O": 0.34, "Si": 0.02, "Hf": 0.04, "Nb": 0.6, "B": 0.0}, "threshold_shift_V": -0.518, "largest_force_left_eV_per_angstrom": 0.059, "dopants": {"B": {"effective_coordination_number": 2.98, "oxygen_bond_angstrom": 1.367, "share_of_its_oxygens_on_Si": 0.2, "share_of_its_oxygens_on_Hf": 0.6}, "Nb": {"effective_coordination_number": 4.07, "oxygen_bond_angstrom": 1.867, "share_of_its_oxygens_on_Si": 0.44, "share_of_its_oxygens_on_Hf": 0.33}}, "Si_O_Si_bridges": 44, "oxygens_on_one_Si": 8, "O_O_bonds": 0}, "HSE06_on_that_structure": {"vacuum_step_hafnia_less_silica_eV": -1.235, "slab_gap_eV": 4.872}, "structure_from_the_learned_potentials": {"cell_angstrom": [10.5, 10.5, 29.0], "elements": "O O Si O Si O Si O O O O Si O Si O O Si O O O O O O Si O O O O Si O O O Si Si Si O O Si O O Si O Si O O Si Si O O Si O Si Si O Si Si O O O O O O O O O O O Si O O Si Si O O Hf Hf O O O Hf Hf O O O O Hf Hf O Hf O Hf Hf O O O O O O O Hf Hf O O O O O O O O O Hf Hf O O O Hf Hf O O Hf O Hf O O O O Hf O Hf Hf O Hf Hf O O O O O Hf O Hf O O O O O O O Nb O O O O O B B B B B O B O O O O Nb", "tags": "0000110011101101010100000011000010000101101100111010111101000110010010101112212211121221222121112122111121111221121212222122211122211222121212211111111111111111111111", "positions_angstrom": [[2.664, 7.051, 7.591], [5.564, 3.476, 8.062], [6.219, 0.589, 7.092], [2.446, 10.055, 9.002], [4.235, 4.421, 11.886], [6.843, 10.428, 10.776], [6.163, 3.412, 6.561], [1.375, 8.033, 5.558], [7.146, 9.796, 13.494], [6.488, 6.677, 10.064], [0.437, 8.8, 13.271], [8.824, 4.387, 7.38], [4.633, 5.985, 11.863], [6.894, 3.271, 12.122], [7.292, 1.156, 8.204], [7.951, 4.466, 11.733], [5.41, 6.345, 6.068], [3.984, 7.316, 9.828], [6.736, 7.254, 5.759], [1.109, 8.679, 10.674], [0.376, 8.959, 7.809], [8.032, 5.595, 8.06], [9.531, 3.603, 8.62], [0.558, 3.048, 8.642], [3.46, 4.846, 8.64], [6.916, 9.828, 6.358], [5.493, 3.876, 16.028], [6.591, 2.471, 10.721], [0.179, 8.973, 6.211], [4.008, 6.889, 5.374], [3.392, 2.081, 8.662], [5.607, 4.732, 5.744], [1.216, 4.724, 12.792], [7.649, 8.38, 6.55], [3.836, 6.4, 8.518], [9.908, 4.815, 6.239], [5.872, 1.86, 6.095], [1.231, 9.555, 12.065], [5.21, 6.528, 7.667], [0.155, 4.872, 11.55], [10.392, 1.227, 10.628], [7.77, 8.082, 8.16], [5.193, 7.157, 10.915], [8.996, 6.51, 10.243], [9.162, 8.438, 5.912], [3.307, 0.58, 8.04], [7.806, 6.767, 9.14], [10.311, 0.003, 9.601], [0.563, 3.611, 13.786], [0.934, 4.253, 6.134], [2.72, 4.264, 12.426], [4.21, 3.451, 8.926], [7.385, 1.251, 9.962], [3.083, 1.012, 13.991], [0.957, 9.457, 9.225], [6.174, 9.888, 12.204], [0.987, 2.714, 5.512], [4.32, 3.589, 10.518], [1.383, 4.032, 7.663], [1.86, 5.415, 5.5], [4.829, 0.07, 7.788], [0.812, 2.524, 10.168], [8.846, 1.651, 10.591], [2.594, 0.757, 6.585], [7.766, 3.491, 6.58], [7.396, 2.484, 13.465], [0.278, 0.039, 5.704], [2.464, 6.873, 5.971], [5.552, 8.436, 11.792], [0.528, 1.597, 7.894], [9.158, 5.535, 11.544], [1.073, 1.298, 6.364], [1.809, 5.233, 18.082], [4.63, 5.412, 17.749], [8.753, 5.352, 19.511], [2.465, 8.724, 23.205], [0.995, 8.727, 21.812], [2.403, 3.443, 19.692], [8.966, 8.735, 21.605], [2.467, 1.722, 23.205], [8.861, 8.788, 19.487], [10.018, 10.471, 19.988], [4.706, 8.844, 18.005], [1.32, 10.475, 23.626], [0.559, 0.557, 11.955], [2.466, 5.22, 23.203], [10.383, 3.473, 22.09], [6.794, 2.086, 18.883], [7.72, 5.225, 23.189], [3.764, 6.972, 23.575], [5.129, 6.974, 22.099], [3.349, 1.565, 19.452], [3.763, 10.473, 23.58], [7.658, 7.095, 19.182], [1.47, 2.09, 15.37], [2.358, 7.024, 19.707], [8.966, 1.724, 21.607], [9.527, 0.013, 15.944], [0.998, 5.222, 21.806], [5.127, 10.474, 22.102], [3.428, 5.274, 19.431], [2.794, 9.721, 12.433], [4.925, 10.487, 19.973], [1.937, 8.812, 17.91], [3.712, 8.728, 21.619], [6.952, 8.906, 17.063], [10.149, 6.962, 19.906], [7.113, 4.357, 19.198], [7.604, 10.31, 19.238], [6.241, 8.725, 21.806], [5.13, 3.473, 22.099], [0.844, 3.315, 18.335], [9.935, 3.519, 19.896], [6.244, 1.722, 21.813], [0.3, 6.45, 16.056], [10.385, 6.974, 22.088], [3.354, 8.852, 19.528], [9.016, 6.977, 23.557], [6.573, 10.472, 23.624], [7.718, 8.725, 23.191], [8.969, 5.226, 21.604], [5.964, 7.254, 18.047], [1.319, 3.474, 23.626], [9.015, 10.477, 23.568], [3.716, 1.721, 21.619], [2.34, 10.451, 19.96], [0.568, 10.484, 17.248], [9.98, 8.69, 17.885], [7.721, 1.723, 23.195], [10.381, 10.477, 22.092], [3.764, 3.47, 23.575], [5.875, 0.116, 18.064], [8.746, 1.525, 19.502], [6.244, 5.225, 21.805], [6.574, 3.478, 23.62], [1.322, 6.971, 23.621], [4.915, 6.912, 19.887], [9.014, 3.476, 23.56], [0.93, 7.148, 18.22], [3.715, 5.22, 21.619], [7.872, 9.67, 15.429], [0.997, 1.725, 21.81], [6.575, 6.976, 23.619], [9.855, 1.773, 17.942], [5.018, 3.429, 19.866], [1.242, 6.113, 13.598], [9.774, 5.194, 17.758], [4.891, 0.317, 12.651], [10.26, 7.292, 14.138], [4.397, 1.34, 17.798], [0.448, 3.976, 16.174], [9.136, 6.487, 12.882], [1.796, 10.323, 15.654], [6.374, 6.088, 16.445], [2.12, 0.921, 14.968], [6.266, 3.286, 19.278], [10.456, 5.236, 16.548], [0.84, 3.217, 15.041], [3.59, 0.168, 13.04], [1.768, 1.589, 18.042], [5.5, 5.082, 16.687], [5.455, 3.779, 12.739], [8.842, 7.933, 15.087], [6.695, 0.894, 16.116], [8.24, 3.337, 16.036], [6.845, 2.659, 15.34]]}, "structure_after_r2SCAN": {"cell_angstrom": [10.5, 10.5, 29.0], "elements": "O O Si O Si O Si O O O O Si O Si O O Si O O O O O O Si O O O O Si O O O Si Si Si O O Si O O Si O Si O O Si Si O O Si O Si Si O Si Si O O O O O O O O O O O Si O O Si Si O O Hf Hf O O O Hf Hf O O O O Hf Hf O Hf O Hf Hf O O O O O O O Hf Hf O O O O O O O O O Hf Hf O O O Hf Hf O O Hf O Hf O O O O Hf O Hf Hf O Hf Hf O O O O O Hf O Hf O O O O O O O Nb O O O O O B B B B B O B O O O O Nb", "tags": "0000110011101101010100000011000010000101101100111010111101000110010010101112212211121221222121112122111121111221121212222122211122211222121212211111111111111111111111", "positions_angstrom": [[2.664, 7.051, 7.591], [5.564, 3.476, 8.062], [6.219, 0.589, 7.092], [2.446, 10.055, 9.002], [4.341, 4.397, 11.877], [6.913, 10.373, 10.609], [6.163, 3.412, 6.561], [1.375, 8.033, 5.558], [7.311, 9.805, 13.265], [6.52, 6.62, 10.056], [0.597, 8.835, 13.229], [8.824, 4.387, 7.38], [4.684, 5.972, 11.866], [7.047, 3.273, 11.946], [7.292, 1.156, 8.204], [8.086, 4.454, 11.488], [5.41, 6.345, 6.068], [4.009, 7.3, 9.832], [6.736, 7.254, 5.759], [1.148, 8.667, 10.652], [0.376, 8.959, 7.809], [8.032, 5.595, 8.06], [9.531, 3.603, 8.62], [0.558, 3.048, 8.642], [3.46, 4.846, 8.64], [6.916, 9.828, 6.358], [5.51, 3.889, 15.713], [6.632, 2.461, 10.592], [0.179, 8.973, 6.211], [4.008, 6.889, 5.374], [3.392, 2.081, 8.662], [5.607, 4.732, 5.744], [1.299, 4.748, 12.552], [7.649, 8.38, 6.55], [3.836, 6.4, 8.518], [9.908, 4.815, 6.239], [5.872, 1.86, 6.095], [1.35, 9.582, 12.008], [5.21, 6.528, 7.667], [0.302, 4.932, 11.258], [10.428, 1.224, 10.626], [7.77, 8.082, 8.16], [5.233, 7.13, 10.899], [9.078, 6.598, 10.138], [9.162, 8.438, 5.912], [3.307, 0.58, 8.04], [7.82, 6.775, 9.12], [10.32, -0.005, 9.604], [0.5, 3.659, 13.468], [0.934, 4.253, 6.134], [2.815, 4.208, 12.381], [4.21, 3.451, 8.926], [7.446, 1.236, 9.895], [3.261, 1.147, 13.742], [0.963, 9.449, 9.219], [6.276, 9.873, 12.044], [0.987, 2.714, 5.512], [4.395, 3.584, 10.502], [1.383, 4.032, 7.663], [1.86, 5.415, 5.5], [4.829, 0.07, 7.788], [0.841, 2.517, 10.155], [8.881, 1.644, 10.585], [2.594, 0.757, 6.585], [7.766, 3.491, 6.58], [7.605, 2.452, 13.227], [0.278, 0.039, 5.704], [2.464, 6.873, 5.971], [5.611, 8.422, 11.738], [0.528, 1.597, 7.894], [9.284, 5.541, 11.36], [1.073, 1.298, 6.364], [1.848, 5.272, 17.711], [4.647, 5.471, 17.361], [8.77, 5.404, 19.134], [2.51, 8.772, 22.795], [1.04, 8.775, 21.402], [2.451, 3.494, 19.329], [9.011, 8.783, 21.195], [2.512, 1.77, 22.795], [8.88, 8.835, 19.075], [10.073, 10.515, 19.569], [4.775, 8.881, 17.578], [1.364, 10.523, 23.216], [0.647, 0.568, 11.925], [2.511, 5.268, 22.793], [10.428, 3.521, 21.68], [6.849, 2.139, 18.49], [7.765, 5.273, 22.779], [3.809, 7.02, 23.165], [5.174, 7.022, 21.69], [3.423, 1.623, 19.04], [3.808, 10.521, 23.17], [7.689, 7.131, 18.822], [1.601, 2.228, 15.019], [2.405, 7.073, 19.34], [9.011, 1.772, 21.197], [9.706, 0.048, 15.608], [1.043, 5.27, 21.396], [5.172, 10.522, 21.692], [3.47, 5.32, 19.039], [2.926, 9.778, 12.288], [4.969, 10.532, 19.569], [2.022, 8.817, 17.496], [3.757, 8.776, 21.209], [7.1, 8.932, 16.786], [10.182, 7.004, 19.525], [7.137, 4.423, 18.762], [7.655, 10.383, 18.884], [6.286, 8.773, 21.396], [5.175, 3.521, 21.689], [0.899, 3.36, 17.977], [9.97, 3.566, 19.509], [6.289, 1.77, 21.403], [0.414, 6.481, 15.758], [10.43, 7.022, 21.678], [3.422, 8.89, 19.11], [9.062, 7.025, 23.148], [6.618, 10.52, 23.214], [7.764, 8.773, 22.781], [9.014, 5.274, 21.194], [6.019, 7.288, 17.653], [1.364, 3.522, 23.216], [9.06, 10.525, 23.158], [3.76, 1.769, 21.209], [2.389, 10.494, 19.488], [0.701, 10.528, 16.949], [10.055, 8.721, 17.522], [7.766, 1.771, 22.785], [10.426, 10.525, 21.682], [3.809, 3.518, 23.165], [5.943, 0.155, 17.683], [8.807, 1.583, 19.108], [6.289, 5.273, 21.395], [6.619, 3.526, 23.21], [1.367, 7.019, 23.211], [4.958, 6.973, 19.485], [9.059, 3.524, 23.15], [0.981, 7.193, 17.872], [3.76, 5.268, 21.209], [8.037, 9.708, 15.162], [1.042, 1.773, 21.4], [6.62, 7.024, 23.209], [9.939, 1.824, 17.566], [5.064, 3.472, 19.45], [1.345, 6.145, 13.331], [9.794, 5.266, 17.398], [5.041, 0.355, 12.467], [10.355, 7.291, 13.945], [4.474, 1.386, 17.388], [0.456, 4.022, 15.834], [9.237, 6.425, 12.723], [1.95, 10.462, 15.372], [6.384, 6.131, 16.038], [2.27, 1.059, 14.689], [6.312, 3.336, 18.86], [10.509, 5.273, 16.232], [0.862, 3.278, 14.709], [3.737, 0.241, 12.843], [1.86, 1.68, 17.644], [5.52, 5.119, 16.308], [5.637, 3.787, 12.662], [8.895, 7.918, 14.836], [6.822, 0.919, 15.802], [8.235, 3.425, 15.764], [6.886, 2.696, 15.035]]}, "run_times": ["melt and quench of 2 cells with the learned potential PET-MAD, 64 runs (166 atoms): 2,622 to 7,358 s each on 4 vCPUs (AMD EPYC, Intel Xeon).", "r²SCAN relaxation, 128 runs (166 atoms): 108 to 1,376 s each on 16 vCPUs (AMD EPYC, Intel Xeon).", "HSE06 single point, 4 runs (166 atoms): 600 to 848 s each on 16 vCPUs (AMD EPYC, Intel Xeon)."]}